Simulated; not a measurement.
{"formula": "SrAgScTe3", "space_group": "Cmcm", "property": "orbital make-up of the electronic states", "method": {"name": "r²SCAN+rVV10, with Löwdin's projections of the states", "program": "our DFT code", "known_error": "In our tests on 61 crystals, our DFT code and VASP agreed within 0.05 eV on a centre and 1 point on a share nine times in ten, but another choice of orbitals often changes a share by 10 to 60% of itself, and typically moves a centre by 0.1 eV, or by 0.3 for an early metal's d and 0.7 for a metal's p."}, "notes": ["Our DFT code projects the states on free atoms' orbitals, made orthogonal by Löwdin's method, and our own script averages over energy, so counts and shares are approximate.", "A shell's centre is the mean energy of the middle 80% of its filled states, over all its element's atoms, and its marks are the means around their 10% and 90% points. Its count includes its share of the bonds, so a formally empty shell has one too.", "Energies are from the valence-band top, and states are counted down to −12 eV, or −17 for Sc 3d, Te 5s and Te 5p. A shell may have gaps between its marks, so its centre is a mean and needn't be a level. Weight in a distant band can pull a mark far out, and the centre too.", "The shares of the highest filled and the lowest empty state are means over any states that are degenerate with them. Those within 0.3 eV can differ, since a flatter band nearby can outweigh that state.", "The rest of the states lies in shells that aren't named, such as most elements' outer s, or in no orbital, as between the atoms. Most metals' empty p shells aren't projected on, so their neighbours' counts and shares take in part of that weight.", "The empty d shell of Sr is projected on for the shares, and not for the counts.", "The d shells of Sr and Sc are wide enough to take in part of the neighbours' states, so their weight in the filled states can be too high.", "These states are calculated without spin–orbit coupling, which would split Te 5p.", "The remaining notes are on the crystal's structure and ground state.", "r²SCAN+rVV10 puts Cu's and Ag's filled d levels too high, so such a compound's gap is typically 0.6 to 1.1 eV too narrow, and can close.", "With spin–orbit coupling a gap in r²SCAN+rVV10 is usually too narrow, so it needn't be nearer the real one than the gap without."], "caution": "The crystal's structure or ground state is in some doubt; see the notes after the results.", "values": {"filled_shells": {"Ag 4d": {"electrons_per_atom": 9.9, "centre_eV": -4.79, "lower_mark_eV": -5.3, "upper_mark_eV": -2.8}, "Sc 3d": {"electrons_per_atom": 1.7, "centre_eV": -2.52, "lower_mark_eV": null, "upper_mark_eV": -1.2}, "Te 5s": {"electrons_per_atom": 1.8, "centre_eV": -11.22, "lower_mark_eV": -11.7, "upper_mark_eV": -9.1}, "Te 5p": {"electrons_per_atom": 4.9, "centre_eV": -2.68, "lower_mark_eV": -4.8, "upper_mark_eV": -1.1}}, "shares_within_0.3_eV_of_the_valence_band_top_percent": {"Te 5p": 83, "Ag 4d": 9, "Sc 3d": 3, "Sr 4d": 3, "the rest": 2}, "shares_within_0.3_eV_of_the_conduction_band_bottom_percent": {"Sc 3d": 76, "Sr 4d": 10, "Te 5p": 6, "Te 5s": 1, "Ag 4d": 1, "the rest": 6}, "shares_of_the_highest_filled_state_percent": {"Te 5p": 88, "Ag 4d": 9, "Sr 4d": 2, "the rest": 1}, "shares_of_the_lowest_empty_state_percent": {"Sc 3d": 69, "Sr 4d": 17, "Te 5p": 3, "Ag 4d": 2, "Te 5s": 1, "the rest": 8}}, "structure": {"cell": {"a": 4.32, "b": 14.438, "c": 11.081}, "sites": [["Ag", "4c", 0, 0.4674, 0.25], ["Sr", "4c", 0, 0.7618, 0.25], ["Sc", "4a", 0, 0, 0], ["Te", "4c", 0, 0.0861, 0.25], ["Te", "8f", 0, 0.3611, 0.0456]], "relaxed_in": "r²SCAN+rVV10", "starting_structure": "a calculated one from the Open Quantum Materials Database"}, "ground_state": {"method": "r²SCAN+rVV10", "program": "our DFT code", "energy_above_hull_meV_per_atom": 36, "magnetic_order": "none"}, "notes_on_the_results": {"notes": ["Part of Sc 3d lies far down, among the s bands, which pull its lower mark down to −7.0 eV, so that isn't given as a value.", "The remaining notes are on the crystal's structure and ground state.", "The crystal's relaxation began in space group Pnma with 24 atoms in the primitive cell, and ended within 0.03 Å of the higher symmetry of space group Cmcm.", "The crystal lies 36 meV per atom above another structure of this formula, one from OQMD in space group Pnma."]}, "run_times": {"this_property": ["Our DFT code, r²SCAN+rVV10 single point with density of states, 2 runs (12 atoms, 147 k-points, 980-point k-mesh for the density of states): 43 to 69 s each on 16 vCPUs (Intel Xeon).", "Of these, the runs added for the analysis of the shells (methods run: r²SCAN+rVV10) used 18 vCPU-minutes.", "Of these, the runs added for the analysis of the band edges (methods run: r²SCAN+rVV10) used 11 vCPU-minutes.", "A calculation may also rest on runs that weren't added for it."]}}